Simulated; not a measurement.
{"formula": "Cu3VTe3S", "space_group": "R3m", "property": "point defect", "of": {"defect": "V on Cu's site"}, "method": {"name": "r²SCAN supercell at one k-point, searched from several starting structures in PBEsol, corrected for its size, and set against HSE06's band edges", "program": "VASP 6.6.1, with our DFT code for the band edges and the permittivity, and pydefect 0.10.1 for the correction"}, "notes": ["Charges from +4 to −2 were calculated, in a supercell of 48 atoms whose images lie 9.9 Å apart. There, at one mean-value k-point, away from Γ, VASP relaxed 38 defect structures with PBEsol, and then, with r²SCAN, the best at each charge that the defect held. A relaxation stops, often at its first step in the second functional, once it is predicted to gain under 4 meV more in the first or 8 meV in the second, and that gain is counted. One that runs out of steps may have up to 50 meV left. The size correction (after Kumagai and Oba) uses a static permittivity of 9.6 to 10.3 by axis.", "The remaining notes are on the crystal's structure and ground state.", "r²SCAN puts Cu's and Ag's filled d levels too high, so such a compound's gap is typically 0.6 to 1.1 eV too narrow, and can close."], "caution": "Some of these results are doubtful; see the notes after them.", "values": {"host_band_gap_eV": 1.05, "stable_charges": [1, 0, -1], "transition_levels": [{"charges": "+1/0", "above_valence_band_eV": 0.26, "below_conduction_band_eV": 0.79}, {"charges": "0/-1", "above_valence_band_eV": 0.79, "below_conduction_band_eV": 0.26}], "formation_energy_with_fermi_level_at_valence_band_top_eV": {"+2": 2.1, "+1": 1.52, "0": 1.78, "-1": 2.56, "-2": 3.67}, "formation_energy_with_fermi_level_in_mid_gap_eV": 1.78, "growth_for_these_energies": {"favours_the_defect": "most", "chemical_potentials_from_elements_at_0_K_eV": {"V": -1.75, "Cu": -0.05}, "in_equilibrium_with": ["solid Cu₃VTeS₃ from our own calculations", "solid Cu₇Te₄ from OQMD", "solid V₃S₄ from the Materials Project"]}, "unpaired_electrons": {"+1": 3, "0": null, "-1": null}, "capture_of_a_carrier": {"charge_before": 1, "captures": "electron", "zero_phonon_line_eV": 0.78, "relaxation_energy_eV": 0.08, "mean_phonon_energy_meV": null, "huang_rhys_factor": null, "classical_barrier_to_nonradiative_capture_eV": null, "emission_peak_if_radiative_eV": 0.7, "emission_width_at_300_K_eV": 0.15}}, "structure": {"cell": {"a": 8.055, "c": 10.308}, "sites": [["Cu", "9b", 0.1599, 0.8401, 0], ["V", "3a", 0, 0, 0.1677], ["Te", "9b", 0.1727, 0.8273, 0.2496], ["S", "3a", 0, 0, 0.9538]], "relaxed_in": "r²SCAN", "starting_structure": "a calculated one, made by putting other elements into a structure from the Materials Project or the Crystallography Open Database and relaxing it with the learned potential PET-OMat"}, "ground_state": {"method": "r²SCAN", "program": "our DFT code", "energy_above_hull_meV_per_atom": 3, "magnetic_order": "none"}, "notes_on_the_results": {"notes": ["Aligned by the mean electrostatic potential, HSE06's valence-band top lies 0.32 eV below r²SCAN's, and its conduction-band bottom 0.13 eV above r²SCAN's, whose gap is 0.60 eV with the supercell's settings. These values leave out spin–orbit coupling, which narrows the ground state's gap by 0.04 eV. Unless it is said below, a deep level stays put while those edges move, so its depth changes by that edge's shift.", "At a charge of +1, with three unpaired electrons and 48% of the atoms' spin on one V, it has 1 S at 2.31 Å and 3 Te at 2.65 to 2.69 Å, where Cu had 1 S at 2.28 Å and 3 Te at 2.57 Å. At a charge of 0, with two unpaired electrons and 67% of the atoms' spin on two V, it has 1 S at 2.28 Å, 3 Te at 2.65 Å and 1 V at 2.78 Å, where Cu had 1 S at 2.28 Å, 3 Te at 2.57 Å and 1 V at 2.82 Å. At a charge of −1, with three unpaired electrons and 69% of the atoms' spin on two V, it has 1 S at 2.32 Å, 3 Te at 2.65 Å and 1 V at 2.77 Å, where Cu had 1 S at 2.28 Å, 3 Te at 2.57 Å and 1 V at 2.82 Å.", "These energies put the crystal 3 meV per atom above its competing phases of other formulas, which is within the functional's error, so it is taken as level with them, which narrows the chemical potentials' range or fixes them.", "At a charge of +1 the defect can capture an electron from the conduction-band bottom, which frees 0.78 eV. The atoms then move, by 2.1 amu^½ Å in mass-weighted distance, and give 0.08 eV to phonons, so the emission peaks at 0.70 eV. They relax too little within the cell for the phonons' energy to be told from noise, but by a classical estimate the band is 0.15 eV wide at half its height at 300 K. As it came, that energy is 21 meV, for a Huang–Rhys factor of 4.1, which is only for information. The two states' parabolas cross 1.5 eV up, which is the classical barrier to capture without light. Any error in HSE06's gap passes into these energies. This isn't the light of a transition within V's own d or f shells, which wasn't calculated. With so little relaxation the barrier can't be told from noise either. In our tests in GaN, this method's emission peaks were 0.15 to 0.9 eV too low.", "Where V has a partly filled d or f shell, its levels are less sure, since r²SCAN misplaces such a shell. The spin isn't settled, since with four unpaired electrons the charge of 0 lies only about 0.07 eV higher than with two; and with one unpaired electron the charge of −1 lies only about 0.01 eV higher than with three.", "At a charge of +2 and −2, where it isn't stable, the last carriers may be the band's own, which only so small a cell holds near the defect. The level (+1/0) lies inside r²SCAN's own valence band, and would leave the gap if it moved with that edge to HSE06's. Only the nearest neighbours are listed, so longer bonds may be left out."], "on_the_method": {"known_error": "This sort of defect wasn't checked systematically, but donors' levels deeper than 0.1 eV were 0.4 eV from measured ones on average, and anion vacancies' 0.6 eV; formation energies were 0.5 eV off for Schottky and Frenkel pairs, nearly all in halides, and a like calculation of neutral oxygen vacancies was 0.8 eV off."}}, "run_times": {"this_property": ["Our DFT code, HSE06 single point with band energies (8 atoms, 108 k-points, bands at 5 k-points): 1.9 min on 16 vCPUs (Intel Xeon).", "Our DFT code, HSE06 single point (8 atoms, 108 k-points): 52 s on 16 vCPUs (Intel Xeon).", "Our DFT code, r²SCAN single point with band energies (8 atoms, 108 k-points, bands at 4 k-points): 13 s on 4 vCPUs (Intel Xeon).", "Our DFT code, r²SCAN DFPT Γ-point phonons, permittivity and Born charges with their ground state (8 atoms, 112 k-points, 250-point k-mesh for the density and further k-points of its own for the field's response): 66 s on 16 vCPUs (AMD EPYC).", "pydefect, finite-size charge corrections, 40 runs: 2 to 4 s each on 4 vCPUs, summing to 1.7 min.", "Its runs, timed or not, include those on the perfect crystal, and any on an element, but not those behind its hull of competing phases."]}}